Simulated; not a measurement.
{"formula": "Ag2Zn5Ga", "space_group": "I4mm", "property": "relaxed structure and formation energy", "method": {"name": "r²SCAN", "program": "dft", "known_error": "On alloys and other crystals with few anions or none in our tests, it missed measured formation enthalpies by 0.05 eV per atom and volumes by 1.5% on average. Its competing phases and elements may have used any of our builds. Put on one zero, their energies agreed within 0.13 meV per atom in nine of ten, but about one magnetic run in fifty ended in another state."}, "notes": ["A learned potential took the relaxation's first steps, and DFT finished it. No distortion of lower symmetry was looked for, except any that an order of spins or orbitals brings, so the crystal may be unstable against one.", "The hull is built from a list of measured and predicted phases of these elements, in the same method. Most of those were relaxed by a learned potential and then loosely by DFT, which in a few left the potential's cell as it was.", "In our tests the cohesive energies of 22 transition metals missed by 0.4 eV per atom on average, and a compound carries its elements' errors in proportion.", "The states at the Fermi level are averaged over about 0.1 eV.", "A label such as Zn1 counts that element's sites, in the structure's order.", "The formation energy is relative to fcc Ag, hcp Zn and α-Ga.", "Our list of phases has no other structure of this formula, so none was compared."], "values": {"formation_energy_eV_per_atom": 0.048, "energy_above_hull_meV_per_atom": 86, "cohesive_energy_eV_per_atom": 1.94, "band_gap_eV": 0.0, "states_at_fermi_level_per_eV_per_atom": 0.22, "unenhanced_sommerfeld_coefficient_mJ_per_K2_per_mol_of_atoms": 0.51, "density_g_per_cm3": 8.31, "volume_Å3_per_atom": 15.3, "magnetic_order": "none", "dimensions_of_bonding": 3, "is_polar": true, "nearest_neighbours_Å": {"Zn–Ga": 2.59, "Zn–Zn": 2.7, "Ag–Zn": 2.72}, "neighbours": {"Ag": "10 Zn (4 at 2.72, 4 at 2.73 and 2 at 3.10 Å), 2 Ga at 3.10 Å and 2 Ag at 3.21 Å", "Zn1": "1 Ga at 2.59 Å, 8 Zn (4 at 2.70 and 4 at 2.77 Å) and 4 Ag at 3.10 Å", "Zn2": "4 Zn (1 at 2.70, 2 at 2.71 and 1 at 2.77 Å), 2 Ga at 2.72 and 2.76 Å and 4 Ag (2 at 2.72 and 2 at 2.73 Å)", "Ga": "9 Zn (1 at 2.59, 4 at 2.72 and 4 at 2.76 Å) and 4 Ag at 3.10 Å"}, "lowest_mixture_of_other_formulas": [{"formula": "AgZn2", "space_group": "Fd-3m", "share_of_atoms": 0.625, "formation_energy_eV_per_atom": -0.048, "structure_is_by_analogy": true}, {"formula": "AgZn5", "space_group": "P-62m", "share_of_atoms": 0.25, "formation_energy_eV_per_atom": -0.032, "structure_is_from": "OQMD"}, {"formula": "Ga", "share_of_atoms": 0.125}], "energy_above_that_mixture_meV_per_atom": 86}, "structure": {"cell": {"a": 6.176, "c": 6.418}, "sites": [["Ag", "4b", 0, 0.5, 0], ["Zn", "2a", 0, 0, 0.0473], ["Zn", "8c", 0.2197, 0.2197, 0.7507], ["Ga", "2a", 0, 0, 0.451]], "relaxed_in": "r²SCAN", "before_relaxation": {"source": "a calculated one from the Alexandria database", "space_group": "I4mm", "cell": {"a": 6.381, "c": 6.31}, "sites": [["Ag", "4b", 0, 0.5, 0], ["Zn", "2a", 0, 0, 0.0461], ["Zn", "8c", 0.2216, 0.2216, 0.7511], ["Ga", "2a", 0, 0, 0.4549]]}}, "notes_on_the_results": {"notes": ["No lower state came from starting with parallel spins."]}, "run_times": {"relaxation_and_ground_state": ["The learned potential PET-MAD, first guess at the structure, which DFT may not use (8 atoms): 16 s on 4 vCPUs (AMD EPYC).", "r²SCAN single point, 5 runs (8 atoms): from 6 s (256 k-points, light settings) to 15 s (9×9×9 k-mesh) on 4 vCPUs, summing to 55 s.", "r²SCAN relaxation (8 atoms, 7×7×7 k-mesh, 7 steps): 21 s on 4 vCPUs (AMD EPYC).", "r²SCAN relaxation (8 atoms, 9×9×9 k-mesh, 5 steps): 10 s on 16 vCPUs (AMD EPYC).", "r²SCAN single point with band energies (8 atoms, 384 k-points, bands at 163 k-points): 22 s on 4 vCPUs (AMD EPYC).", "Together these used 10 vCPU-minutes."]}}